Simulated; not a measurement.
{"formula": "Ga2AlN3", "space_group": "Imm2", "property": "band gap", "method": {"name": "HSE06, without phonons or spin–orbit coupling, but for the values that name the coupling", "program": "dft", "known_error": "In our tests on 150 semiconductors to which it gave 1 to 4 eV, HSE06 missed the measured gap by 0.3 eV on average, and was up to about 1 eV too narrow in ionic ones."}, "structure": {"cell": {"a": 3.151, "b": 9.452, "c": 4.451}, "sites": [["Ga", "4d", 0, 0.3341, 0], ["Al", "2a", 0, 0, 0.0011], ["N", "2b", 0, 0.5, 0.7377], ["N", "4d", 0, 0.1627, 0.7565]], "relaxed_in": "r²SCAN", "starting_structure": "a calculated one from the Alexandria database"}, "values": {"band_gap_eV": 3.77, "gap_type": "direct", "valence_top_at": "Γ", "conduction_bottom_at": "Γ", "least_direct_gap_eV": 3.77, "band_gap_with_spin_orbit_eV": 3.77}, "measured": ["Measured on AlGa2N3 (alloy, P63mc): band gap 4.09 eV (film, photoluminescence peak)."], "ground_state": {"method": "r²SCAN", "program": "dft", "energy_above_hull_meV_per_atom": 13, "band_gap_eV": 2.96, "magnetic_order": "none"}, "notes_on_the_results": {"notes": ["Spin–orbit coupling doesn't change the gap in r²SCAN on this structure, and so is taken not to change HSE06's."]}, "run_times": {"this_property": ["HSE06 single point (6 atoms, 135 k-points): 11 s on 16 vCPUs (AMD EPYC).", "r²SCAN+SOC single point with band energies (6 atoms, 135 k-points, with a search for the band edges): 13 s on 16 vCPUs (AMD EPYC).", "Together these used 6.4 vCPU-minutes.", "Of these, the runs added for a study of the band edges with spin–orbit coupling used 3.5 vCPU-minutes."]}}